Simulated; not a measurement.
{"film": "amorphous In–Zn oxide (In:Zn = 2:1)", "defect": "one H in an oxygen vacancy", "method": "Plane-wave PAW DFT in VASP 6.6.1, with the potentials In_d, Ga_d_GW, Zn, O and H, at 450 eV, in a periodic amorphous cell of about 72 metal atoms, made self-consistent at the one k-point (¼, ¼, ¼). Each run begins with a rough one in PBEsol, which in a charged cell gives a BRMIX warning, as it starts from neutral atoms. Every run is a single point at a structure that r²SCAN relaxed in our DFT code, in a cell that a learned potential had quenched. A defect's structure is a minimum from a search about one site. It needn't be the lowest there, nor its charge the stable one. The cell has one defect for about 100 O, and a uniform background cancels any charge. Its O are matched to the perfect film's by the least movement, which also names any vacant site, and a distance from the defect is from the nearest of that site and its H. r²SCAN and LAK are meta-GGAs, and HSE06 is a screened hybrid. A hyperfine coupling, as ESR or ENDOR sees it, is between the cell's one unpaired electron and a nucleus, with the atoms at rest, scalar relativity and no spin–orbit coupling. It has an isotropic (Fermi contact) part and a dipolar one, and its principal values include both. The core's polarisation is included for O, and left out for the metals. The nuclear g-factors are 5.586 for ¹H, −0.758 for ¹⁷O, 1.231 for ¹¹⁵In, 1.344 for ⁶⁹Ga and 0.350 for ⁶⁷Zn, from PySCF's table. An atom's spin is that within its own sphere, so the atoms' spins add up to less than one, and H's small sphere holds only about 37% of a neutral H atom's. The spread is the share of the atoms over which the spin lies, by the participation ratio of their spins' sizes. The pattern's standard deviation is that in field of all the ESR lines together, resolved splittings included, from the couplings of all the cell's In, Ga and H, taken as those isotopes, over all directions, at a g of 2 and in a much greater field. It isn't one line's width, and where one nucleus gives most of it, ESR may see separate lines. In, Ga and Zn count as bonded to O within 2.65, 2.35 and 2.5 Å, and to H within 2.45, 2.2 and 2.25, and H to O within 1.3. Sites with no such form, which can be most of them, give no value. Two sites that lead to one form count once, and a quantity is over those that have it in all its methods.", "film's_making": "The film is modelled by 8 cubic, periodic and stoichiometric cells of 168 atoms, with no surface and no hydrogen of their own. A learned potential cooled each from a melt, at 30 K/ps from 1,900 to 700 K, at no pressure. Most compositions were cooled more slowly, but those like this one then tend to crystallise. r²SCAN relaxed the cells to zero pressure, though a cube keeps a shear stress of about 1 GPa, and aged them: it put a vacancy (neutral, and +2) or a proton at each O, or a hydride beside each metal atom, relaxed, undid that and relaxed again, and kept any form that was over 0.04 eV lower with no O–O or metal–metal bond. A wider search can still find lower ones. A sputtered or ALD film isn't made so, and its structure may differ.", "known_errors": "Such a form is almost never the stable one, and many sites have none. Of about 2,100, 99% lay over the mean of the two neighbouring charges in HSE06, and a neutral H atom by 1.7 to 3.2 eV. In eight small radicals in r²SCAN, each element's largest principal values were on average within 3% of those of PySCF with all electrons. In another, whose spin lies in a p orbital of O, r²SCAN's isotropic part there was 50% too large, and HSE06's 4%. At a Zn with spin in its d shell, the core's term that is left out can exceed the isotropic coupling. In six defects' cells in r²SCAN, four k-points moved the largest isotropic coupling by at most 3%, though in three the gap closed, so a larger cell, which wasn't tried, might not hold the electron so. LAK's and HSE06's values are at r²SCAN's structure, and would differ at their own. No second code has repeated a film.", "lab_check": "Against the largest principal values at ten nuclei, of interstitial Zn in ZnSe, H in CaF₂, muonium in MgO and the radicals ZnH, GaO and InO, HSE06's median miss was 5%, with eight within 30%, which passes our bars of 15% and three quarters. r²SCAN's was 5%, and LAK's 6%. But the only Ga and In among them, in GaO and InO, were 46 and 68% too small in HSE06, 30 and 44% in r²SCAN, and 10 and 12% in LAK. We found no measured coupling of a vacancy, or in a film.", "summary_of": "Hyperfine couplings", "density_g/cm³": 6.48, "cells": 5, "the standard deviation of the whole ESR pattern at charge 0 (with one electron trapped on metals), in mT": {"values": 11, "how_many_of_those_are_of_a_form_that": {"is shallow in r²SCAN, and may ionise in a larger cell": 9, "relaxes to another structure in HSE06": 3, "is a separate and much higher structure": 2, "relaxes to another structure in HSE06, and ionises": 1, "lies over another that a wider search found at its site": 2}, "mean": {"r²SCAN": 299.2, "LAK": 310.6, "HSE06": 319.9}, "standard_deviation": {"r²SCAN": 112.1, "LAK": 121.6, "HSE06": 117.1}, "most": {"r²SCAN": 497.5, "LAK": 525.7, "HSE06": 531.7}}, "¹H's isotropic coupling at an H that isn't a hydroxyl's at charge 0 (with one electron trapped on metals), in MHz": {"values": 11, "how_many_of_those_are_of_a_form_that": {"is shallow in r²SCAN, and may ionise in a larger cell": 9, "relaxes to another structure in HSE06": 3, "is a separate and much higher structure": 2, "relaxes to another structure in HSE06, and ionises": 1, "lies over another that a wider search found at its site": 2}, "mean": {"r²SCAN": 87, "LAK": 78, "HSE06": 77}, "standard_deviation": {"r²SCAN": 69, "LAK": 64, "HSE06": 67}, "least": {"LAK": 25, "HSE06": 25}, "most": {"r²SCAN": 229, "LAK": 211, "HSE06": 215}, "mean_by_the_atom's_neighbours,_or_for_a_hydroxyl's_H_by_its_O's": {"In2 (4 values)": {"r²SCAN": 120, "LAK": 110, "HSE06": 111}, "InZn2 (3 values)": {"r²SCAN": 47, "LAK": 42, "HSE06": 37}}}, "¹¹⁵In's isotropic coupling at the metal with the most spin at charge 0 (with one electron trapped on metals), in MHz": {"values": 11, "how_many_of_those_are_of_a_form_that": {"is shallow in r²SCAN, and may ionise in a larger cell": 9, "relaxes to another structure in HSE06": 3, "is a separate and much higher structure": 2, "relaxes to another structure in HSE06, and ionises": 1, "lies over another that a wider search found at its site": 2}, "mean": {"r²SCAN": 2700, "LAK": 2815, "HSE06": 2891}, "standard_deviation": {"r²SCAN": 1264, "LAK": 1362, "HSE06": 1328}, "most": {"r²SCAN": 4839, "LAK": 5118, "HSE06": 5174}, "mean_by_the_atom's_neighbours,_or_for_a_hydroxyl's_H_by_its_O's": {"3 O (3 values)": {"r²SCAN": 2704, "LAK": 2830, "HSE06": 2892}, "4 O (6 values)": {"r²SCAN": 2632, "LAK": 2726, "HSE06": 2838}}}}